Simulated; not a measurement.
{"formula": "RbPuH2Br8", "space_group": "P-1", "property": "relaxed structure and formation energy", "method": {"name": "r²SCAN+rVV10", "program": "dft", "known_error": "On compounds of Pa to Cm in our tests, with or without rVV10, it missed over 50 measured formation enthalpies by 0.07 to 0.08 eV per atom and 147 volumes by 2.2% on average."}, "notes": ["The values with spin–orbit coupling rest on a further run, with no atom moved and the spins started along c. All the others leave it out. With Pa to Cm we haven't tested the coupling's effect on the formation energy against measurement, and it can differ much between functionals and between programs.", "The hull is built from a list of measured and predicted phases of these elements, in the same method. Most of those were relaxed by a learned potential and then loosely by DFT, which in a few left the potential's cell as it was.", "In our tests the cohesive energies of Th to Cm missed by up to 1 eV per atom.", "The density takes Pu's mass number as 244.", "A label such as Br1 counts that element's sites, in the structure's order.", "Our list of phases has no other structure of this formula, so none was compared.", "A partly filled 5f shell has several states in r²SCAN, and a calculation can end in one that is up to 0.1 eV per atom above the lowest, with another gap and another ranking of the magnetic orders.", "The moments on plutonium are the spins alone, without the orbital moment, which opposes the spin and is usually as large or larger. The real moments on plutonium, and their order, may be quite different, or they may vanish.", "Plutonium has no stable isotope, so this crystal is radioactive.", "Its gap is called direct or indirect in the zone of the magnetic cell, which is twice as large as the crystal's primitive cell and folds its bands. r²SCAN puts the filled 5f levels of plutonium too high and the empty ones too low, so the real gap may be much wider than r²SCAN's, as it was by 1.5 to 2 eV in our tests of three dioxides.", "r²SCAN+rVV10 can choose the wrong magnetic order, or give one to a crystal that really has none."], "caution": "Some of these results are doubtful; see the notes after them.", "values": {"formation_energy_eV_per_atom": -1.061, "energy_above_hull_meV_per_atom": 44, "cohesive_energy_eV_per_atom": 2.82, "band_gap_eV": 0.85, "gap_is_direct": true, "least_direct_gap_eV": 0.85, "density_g_per_cm3": 4.5, "volume_Å3_per_atom": 29.87, "magnetic_order": "antiferromagnetic", "kind_of_order_is_decided_in_this_method": true, "net_moment_μB_per_formula_unit": 0.0, "formation_energy_with_spin_orbit_eV_per_atom": -1.083, "band_gap_with_spin_orbit_eV": 0.91, "dimensions_of_bonding": 3, "is_polar": false, "nearest_neighbours_Å": {"H–Br": 1.45, "Pu–Br": 2.65, "Rb–Br": 3.57}, "neighbours": {"Rb": "12 Br at 3.57 to 4.05 Å [RbBr₁₂ cuboctahedron]", "Pu": "6 Br (2 at 2.65, 2 at 2.68 and 2 at 2.70 Å) [PuBr₆ octahedron]", "H": "1 Br at 1.45 Å, facing 1 Br at 2.32 Å (Br–H···Br 178°)", "Br1": "1 H at 1.45 Å and 2 Rb at 3.71 and 3.94 Å (Rb–Br–Rb 127°)", "Br2": "1 Pu at 2.65 Å and 1 Rb at 3.71 Å", "Br3": "1 Pu at 2.68 Å and 2 Rb at 3.57 and 4.05 Å", "Br4": "1 H at 2.32 Å (bonded to another atom), 1 Pu at 2.70 Å and 1 Rb at 3.69 Å"}, "lowest_mixture_of_other_formulas": [{"formula": "Rb2PuBr6", "space_group": "P6_3mc", "share_of_atoms": 0.375, "formation_energy_eV_per_atom": -1.833, "structure_is_by_analogy": true}, {"formula": "HBr", "space_group": "Cmc2_1", "share_of_atoms": 0.333, "formation_energy_eV_per_atom": -0.264, "structure_is_from": "the Materials Project"}, {"formula": "PuBr4", "space_group": "C2/c", "share_of_atoms": 0.208, "formation_energy_eV_per_atom": -1.583, "structure_is_by_analogy": true}, {"formula": "Br2", "share_of_atoms": 0.083}], "energy_above_that_mixture_meV_per_atom": 44}, "structure": {"cell": {"a": 6.643, "b": 8.14, "c": 6.852, "alpha": 85.95, "beta": 98.77, "gamma": 101.56}, "sites": [["Rb", "1a", 0, 0, 0], ["Pu", "1e", 0.5, 0.5, 0], ["H", "2i", 0.3768, 0.8124, 0.6033], ["Br", "2i", 0.2, 0.8956, 0.5572], ["Br", "2i", 0.1275, 0.4331, 0.7857], ["Br", "2i", 0.4245, 0.7854, 0.1184], ["Br", "2i", 0.3453, 0.324, 0.3114]], "relaxed_in": "r²SCAN+rVV10", "before_relaxation": {"source": "a calculated one from the Alexandria database", "space_group": "P-1", "cell": {"a": 7.379, "b": 7.836, "c": 8.251, "alpha": 95.68, "beta": 96.34, "gamma": 98.07}, "sites": [["Rb", "1a", 0, 0, 0], ["Pu", "1e", 0.5, 0.5, 0], ["H", "2i", 0.3192, 0.7984, 0.6703], ["Br", "2i", 0.1442, 0.851, 0.6098], ["Br", "2i", 0.1654, 0.3979, 0.8291], ["Br", "2i", 0.3785, 0.7724, 0.1548], ["Br", "2i", 0.401, 0.3001, 0.2389]]}}, "notes_on_the_results": {"notes": ["DFT reaches this structure both by itself and after a learned potential has taken the relaxation's first steps. No distortion of lower symmetry was looked for, except any that an order of spins or orbitals brings, so the crystal may be unstable against one.", "The crystal's relaxation moved far from the starting structure.", "The crystal's strongest bonds, judged by their lengths, formed layers before its relaxation, and now form a three-dimensional network. A bond that joins them, Rb–Br, has shortened from 5.30 to 3.94 Å.", "The formation energy is relative to bcc Rb, distorted δ-Pu (not its usual form, antiferromagnetic in r²SCAN+rVV10, unlike the real metal), H₂ molecules and solid Br₂."]}, "run_times": {"relaxation_and_ground_state": ["The learned potential PET-OMat, first guess at the structure, which DFT may not use (12 atoms): 12 s on 4 vCPUs (Intel Xeon).", "r²SCAN+rVV10 single point, 20 runs (spin-polarised): from 50 s (12 atoms, 60 k-points, light settings) to 4.8 min (24 atoms, 32 k-points, light settings) on 16 vCPUs, summing to 38 min.", "r²SCAN+rVV10 relaxation, unconverged (12 atoms, 48 k-points, spin-polarised, 30 steps): 23 min on 16 vCPUs (Intel Xeon).", "r²SCAN+rVV10 relaxation, 8 runs (spin-polarised): from 84 s (12 atoms, 30 k-points, 2 steps) to 21 min (12 atoms, 60 k-points, 28 steps) on 16 vCPUs (Intel Xeon), summing to 49 min.", "r²SCAN+rVV10 single point with band energies, 3 runs (24 atoms, spin-polarised): from 1.7 min (18 k-points, bands at 12 k-points) to 9.9 min (60 k-points, bands at 117 k-points) on 16 vCPUs (Intel Xeon), summing to 18 min.", "r²SCAN+rVV10+SOC single point with band energies (24 atoms, 18 k-points, bands at 12 k-points): 14 min on 16 vCPUs (Intel Xeon).", "Together these used 38 vCPU-hours."]}}